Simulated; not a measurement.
{"formula": "RbCoPaS3", "space_group": "Cmcm", "property": "electric field gradients and quadrupole couplings", "method": {"name": "r²SCAN", "program": "dft", "known_error": "In our tests on 74 crystals, none a known magnet or with a U, 83 quadrupole couplings lay typically 10% from the measured ones, but small ones can be far off, and in four salts with nearly degenerate d orbitals Fe's Mössbauer splittings were mostly 1.6 to 3 times too large."}, "notes": ["The gradients are for atoms at rest. Vzz is the tensor's principal value of largest size. A coupling is the size of eQVzz/h, for the isotope's tabulated quadrupole moment Q (Stone, IAEA, INDC(NDS)-0833, 2021). A site's number counts its element's sites in the structure's order.", "Spin–orbit coupling is left out, which can move the gradients at and beside Pa. In our tests it moved some heavy elements' by next to nothing, and Bi's in Bi₂Se₃ by over half.", "The gradients are those of the magnetic state, whose order, uneven filling of the orbitals or slight distortion can give a site a gradient or an asymmetry that the structure's symmetry forbids. Where it makes a site's atoms differ, the largest is given. An NQR line leaves out the hyperfine field of that order, which would split it.", "The remaining notes are on the crystal's structure and ground state.", "Few compounds of Pa have been made, so a missing competing phase is likelier than usual.", "A partly filled 5f shell has several states in r²SCAN, and a calculation can end in one that is up to 0.1 eV per atom above the lowest, with another gap and another ranking of the magnetic orders.", "r²SCAN puts the filled 5f levels of protactinium too high and the empty ones too low, which can close a gap, and then makes its magnetic order unreliable.", "Without a U, r²SCAN can turn an insulating sulfide or selenide with moments into a metal, as r²SCAN did GaV₄S₈ in our tests, though most such metals had no gap in HSE06 either.", "r²SCAN can give a metal moments that are too large, or that the real one lacks, and can choose the wrong order.", "r²SCAN puts the magnetic metals Cr, Fe and Co too low in energy beside many of their compounds, so this crystal's energy above the hull may be too high."], "caution": "Some of these results are doubtful; see the notes after them.", "structure": {"cell": {"a": 3.835, "b": 15.104, "c": 10.115}, "sites": [["Rb", "4c", 0, 0.2602, 0.25], ["Co", "4c", 0, 0.5315, 0.25], ["Pa", "4a", 0, 0, 0], ["S", "4c", 0, 0.9399, 0.25], ["S", "8f", 0, 0.3801, 0.5671]], "relaxed_in": "r²SCAN", "starting_structure": "a calculated one from the Alexandria database"}, "values": {"sites": {"Rb": {"Vzz_1e21_V_per_m2": -3.27, "asymmetry": 0.96, "isotope": "87Rb", "quadrupole_coupling_size_MHz": 10.5, "highest_NQR_line_MHz": 6.03}, "Co": {"Vzz_1e21_V_per_m2": 6.28, "asymmetry": 0.49, "Vzz_axis": "along a", "isotope": "59Co", "quadrupole_coupling_size_MHz": 63.7, "highest_NQR_line_MHz": 13.3}, "Pa": {"Vzz_1e21_V_per_m2": null}, "S1": {"Vzz_1e21_V_per_m2": 4.51, "asymmetry": 0.79, "isotope": "33S", "quadrupole_coupling_size_MHz": 7.57, "highest_NQR_line_MHz": 4.15}, "S2": {"Vzz_1e21_V_per_m2": 4.82, "asymmetry": 0.01, "isotope": "33S", "quadrupole_coupling_size_MHz": 8.1, "highest_NQR_line_MHz": 4.05}}}, "ground_state": {"method": "r²SCAN", "program": "dft", "energy_above_hull_meV_per_atom": 11, "magnetic_order": "ferrimagnetic", "kind_of_order_is_decided_in_this_method": false}, "notes_on_the_results": {"notes": ["In 10²¹ V/m², Vzz comes out as −10.1 (asymmetry 0.96) at Pa. That isn't given as a value, since the f shell may be partly filled, and this calculation can't be relied on for which of its orbitals are filled.", "By Löwdin's projections, Co's d orbitals hold 7.75 electrons, and dxy + dx²−y² − (dxz + dyz)/2 − dz² is +0.15, with z along the axis of Vzz. These counts move charge from anions to cations, so they compare only between sites with like neighbours, and to about 0.03 electron. A positive imbalance makes Vzz more positive, but uneven p orbitals, which aren't counted, often outweigh it.", "At Rb, S1 and S2, a coarser mesh of k-points may change the gradient by up to a quarter, or by 0.04 × 10²¹ V/m² where it is small.", "Where the asymmetry is near 1, Vzz's sign and axis say little.", "The remaining notes are on the crystal's structure and ground state.", "The ground state's moments on protactinium are the spins alone, without the orbital moments that spin–orbit coupling brings. The real moments on protactinium, and their order, may be quite different, or they may vanish.", "The magnetic order is undecided, since the lowest states are too close to rank with confidence."]}, "run_times": {"this_property": ["r²SCAN single point with electric field gradients, 2 runs (12 atoms, spin-polarised): 66 s (320 k-points) and 1.7 min (800 k-points) on 16 vCPUs (AMD EPYC).", "r²SCAN single point (12 atoms, 320 k-points, spin-polarised): 85 s on 16 vCPUs (Intel Xeon).", "Together these used 68 vCPU-minutes."]}}